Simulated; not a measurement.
{"formula": "Ag2MgSnTe4", "space_group": "I-42m", "property": "effective masses", "method": {"name": "r²SCAN+rVV10 without spin–orbit coupling or phonons, as the bare bands' conductivity masses, averaged over each edge's carriers at 300 K", "program": "The DFT code and BoltzTraP2 26.3.1", "known_error": "In our tests against HSE06 with spin–orbit coupling, r²SCAN's mean masses were 8% off for the electrons of 12 semiconductors and 13% off for the holes of nine, which were mostly too light."}, "notes": ["A carrier's mass is the harmonic mean over directions.", "The distance to the next band is the least at one k-point, among the states within 0.1 eV of the edge.", "A density-of-states mass gives the effective density of states at 300 K, and can lie under the conductivity mass where a band isn't parabolic.", "Spin–orbit coupling on its heavy atoms can change the masses markedly.", "Spin–orbit coupling splits a degenerate valence top, and can make the holes' density-of-states mass lighter.", "The remaining notes are on the crystal's structure and ground state.", "The ground state's two gaps alone don't show whether spin–orbit coupling has inverted the bands.", "r²SCAN+rVV10 puts Cu's and Ag's filled d levels too high, so such a compound's gap is typically 0.6 to 1.1 eV too narrow, and can close.", "With spin–orbit coupling a gap in r²SCAN+rVV10 is usually too narrow, unless the bands are inverted, so it needn't be nearer the real one than the gap without."], "caution": "The crystal's structure or ground state is in some doubt; see the notes after the results.", "values": {"electron_mass_mₑ": 0.12, "electron_masses_by_direction_mₑ": {"in the ab plane": 0.11, "along c": 0.13}, "electron_density_of_states_mass_mₑ": 0.1, "effective_density_of_conduction_states_at_300_K_per_cm3": 8e+17, "conduction_bottom_at": "Γ", "distance_to_the_next_conduction_band_eV": 1.47, "hole_mass_mₑ": 0.51, "hole_masses_by_direction_mₑ": {"in the ab plane": 0.48, "along c": 0.61}, "hole_density_of_states_mass_mₑ": 1.1, "effective_density_of_valence_states_at_300_K_per_cm3": 3.1e+19, "valence_top_at": "Γ", "distance_to_the_next_valence_band_eV": 0.0}, "structure": {"cell": {"a": 6.396, "c": 12.93}, "sites": [["Ag", "4d", 0, 0.5, 0.25], ["Mg", "2a", 0, 0, 0], ["Sn", "2b", 0, 0, 0.5], ["Te", "8i", 0.2478, 0.2478, 0.3726]], "relaxed_in": "r²SCAN+rVV10", "starting_structure": "a calculated one, made by putting other elements into a structure from the Materials Project or the Crystallography Open Database and relaxing it with the learned potential PET-OMat"}, "ground_state": {"method": "r²SCAN+rVV10", "program": "dft", "energy_above_hull_meV_per_atom": 42, "magnetic_order": "none"}, "notes_on_the_results": {"notes": ["Two bands meet at the valence top.", "The remaining notes are on the crystal's structure and ground state.", "Another structure of this formula, one from Alexandria in space group I-4, lies 8 meV per atom below the crystal."]}, "run_times": {"this_property": ["r²SCAN+rVV10 single point with band energies (8 atoms, 5×5×5 k-mesh, bands at 27 k-points): 18 s on 4 vCPUs (AMD EPYC).", "r²SCAN+rVV10 single point with band energies, 5 runs (8 atoms, 5×5×5 k-mesh): from 12 s (bands at 139 k-points) to 21 s (bands at 320 k-points) on 16 vCPUs (AMD EPYC), summing to 81 s.", "BoltzTraP2, band interpolation and Boltzmann transport (8 atoms, 4 bands, 633 irreducible k-points): 11 s on 4 vCPUs (Intel Xeon).", "Together these used 24 vCPU-minutes."]}}